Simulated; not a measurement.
{"formula": "La2Mn2O3Se2", "space_group": "I4/mmm", "property": "surface energy and band edges", "of": {"face": "(1 0 3)", "terminations": ["MnO, with Se at 0.70 Å beneath it as cut", "Se, with O at 0.16 Å beneath it as cut"]}, "method": {"name": "r²SCAN on a slab, with HSE06 for the band edges that are marked so", "program": "dft", "known_error": "Magnets with a gap are untested, and on ten faces of other crystals ionisation energies were on average 0.8 eV too low in r²SCAN and 0.4 eV off in HSE06, and up to 1.7 and 1.1 too low."}, "notes": ["The slab was started in the crystal's magnetic order, and no other was tried at the face.", "The moments are sizes, for each element's outermost atoms, however deep those lie. Each is within a sphere whose radius is about 0.4 of its atom's shortest bond, so a change in that bond at the face changes the value by that alone.", "The cut breaks 8.5 La–Se (3.36 Å), 4.3 La–O (2.39 Å), 4.3 Mn–Se (2.80 Å) and 2.1 Mn–O (2.05 Å) bonds per nm², besides 4.3 Mn–Mn (2.91 Å) contacts, for the two new faces together.", "The slab's two sides differ, so its energy and stress are their means, and any pair of numbers is in the order of the terminations.", "The slab's atoms weren't shaken in DFT, so any distortion that orders the orbitals at the face may have been missed. In our tests with a U on six faces whose ions have a choice of orbitals, shaking lowered two surface energies, by 12 and 23%.", "The slab is bare and stoichiometric. A learned potential (PET-OMat) chose its cut and starting positions, from which r²SCAN relaxed it, with its middle held. A reconstruction may have been missed.", "The remaining notes are on the crystal's structure and ground state.", "r²SCAN can choose the wrong magnetic order, or give one to a crystal that really has none."], "caution": "The crystal's structure or ground state is in some doubt; see the notes after the results.", "values": {"mean_surface_energy_J_per_m2": 0.79, "ionisation_energy_eV": [3.92, 4.07], "electron_affinity_eV": [2.61, 2.77], "ionisation_energy_hse06_eV": [4.55, 4.78], "electron_affinity_hse06_eV": [2.05, 2.28], "mean_tensile_surface_stress_averaged_over_directions_N_per_m": 2.0, "outer_atoms_move_out_from_slab_middle_A": [{"O": -0.41, "Mn": -0.33}, {"Se": -0.14}], "moment_within_spheres_of_topmost_atoms_μB": [{"Mn": 3.92}, {"Mn": 3.94}], "their_moment_within_spheres_in_the_crystal_μB": [{"Mn": 3.92}, {"Mn": 3.92}]}, "structure": {"cell": {"a": 4.11, "c": 19.154}, "sites": [["La", "4e", 0, 0, 0.1867], ["Mn", "4c", 0, 0.5, 0], ["O", "2a", 0, 0, 0], ["O", "4d", 0, 0.5, 0.25], ["Se", "4e", 0, 0, 0.401]], "relaxed_in": "r²SCAN", "starting_structure": "a calculated one from the Materials Project", "slab": {"atoms": 45, "thickness_A": 17.3, "surface_cell": {"a": 4.11, "b": 11.57, "gamma": 100.2}}}, "ground_state": {"method": "r²SCAN", "program": "dft", "energy_above_hull_meV_per_atom": 0, "magnetic_order": "antiferromagnetic"}, "notes_on_the_results": {"notes": ["Another cut of this face gives 0.78 J/m².", "The remaining notes are on the crystal's structure and ground state.", "Without a U, the gap in r²SCAN of a compound with moments on an open d shell can be several times too narrow."]}, "run_times": {"this_property": ["The learned potential PET-OMat, first guess at the structure, which DFT may not use (9 atoms): 11 s on 4 vCPUs (AMD EPYC).", "The learned potential PET-OMat, screening and relaxations of candidate slabs, 4 runs (at most 96 atoms): from 58 s (1 face) to 7.7 min (12 faces) on 16 vCPUs (AMD EPYC), summing to 12 min.", "r²SCAN single point, 22 runs (spin-polarised): from 6 s (18 atoms, 48 k-points) to 4.4 min (18 atoms, 714 k-points) on 16 vCPUs, summing to 28 min.", "r²SCAN single point, 5 runs (spin-polarised): from 17 s (9 atoms, 70 k-points) to 33 s (18 atoms, 60 k-points) on 4 vCPUs (Intel Xeon), summing to 2.0 min.", "r²SCAN single point (90 atoms, 42 k-points, spin-polarised, cell with vacuum): 20 min on 32 vCPUs (Intel Xeon).", "r²SCAN relaxation in a fixed cell, 10 runs (spin-polarised, cell with vacuum): from 21 s (36 atoms, 9 k-points, 4 steps) to 3.2 min (54 atoms, 16 k-points, 4 steps) on 16 vCPUs, summing to 17 min.", "r²SCAN single point with band energies, 5 runs (spin-polarised, cell with vacuum): from 2.1 min (54 atoms, 25 k-points, bands at 38 k-points) to 8.2 min (90 atoms, 10 k-points, bands at 15 k-points) on 16 vCPUs, summing to 24 min.", "r²SCAN single point with band energies (9 atoms, 75 k-points, bands at 1 k-point, spin-polarised): 10 s on 4 vCPUs (Intel Xeon).", "HSE06 single point with band energies (9 atoms, 75 k-points, bands at 5 k-points, spin-polarised): 59 s on 16 vCPUs (Intel Xeon).", "HSE06 single point, 5 runs (spin-polarised, cell with vacuum): from 2.3 min (54 atoms, 3 k-points) to 5.5 min (36 atoms, 9 k-points) on 16 vCPUs, summing to 19 min.", "Together these used 38 vCPU-hours.", "These runs were for 6 cuts of its faces together."]}}